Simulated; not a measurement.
{"formula": "Ba2PdCuSn4", "space_group": "Amm2", "property": "relaxed structure and formation energy", "method": {"name": "r²SCAN", "program": "dft", "known_error": "On alloys and other crystals with few anions or none in our tests, it missed measured formation enthalpies by 0.05 eV per atom and volumes by 1.5% on average. Its competing phases and elements may have used any of our builds. Put on one zero, their energies agreed within 0.13 meV per atom in nine of ten, but about one magnetic run in fifty ended in another state."}, "notes": ["A learned potential took the relaxation's first steps, and DFT finished it. No distortion of lower symmetry was looked for, except any that an order of spins or orbitals brings, so the crystal may be unstable against one.", "The values with spin–orbit coupling rest on a further run, with no atom moved. All the others leave it out.", "The hull is built from a list of measured and predicted phases of these elements, in the same method. Most of those were relaxed by a learned potential and then loosely by DFT, which in a few left the potential's cell as it was.", "In our tests the cohesive energies of 22 transition metals missed by 0.4 eV per atom on average, and a compound carries its elements' errors in proportion.", "The states at the Fermi level are averaged over about 0.1 eV.", "A label such as Ba1 counts that element's sites, in the structure's order.", "The formation energy is relative to bcc Ba, fcc Pd (ferromagnetic in r²SCAN, unlike the real metal; the moments lower that metal by about 10 meV per Pd atom), fcc Cu and grey Sn.", "Our list of phases has no other structure of this formula, so none was compared.", "r²SCAN puts grey tin, the reference for Sn, about 0.1 eV per atom too far below white tin, the metal (against the real difference in Mehl et al., arXiv:2010.07168). So a metal's formation energy can be about 0.1 eV too high for each Sn atom, as our fit to measured intermetallics also finds, with a wide scatter. That changes its energy above the hull only where elemental Sn is a competing phase."], "values": {"formation_energy_eV_per_atom": -0.626, "energy_above_hull_meV_per_atom": 10, "cohesive_energy_eV_per_atom": 3.76, "band_gap_eV": 0.0, "states_at_fermi_level_per_eV_per_atom": 0.42, "unenhanced_sommerfeld_coefficient_mJ_per_K2_per_mol_of_atoms": 1.0, "density_g_per_cm3": 6.88, "volume_Å3_per_atom": 27.73, "magnetic_order": "none", "formation_energy_with_spin_orbit_eV_per_atom": -0.626, "band_gap_with_spin_orbit_eV": 0.0, "states_at_fermi_level_with_spin_orbit_per_eV_per_atom": 0.42, "dimensions_of_bonding": 3, "is_polar": true, "nearest_neighbours_Å": {"Cu–Sn": 2.65, "Pd–Sn": 2.71, "Ba–Sn": 3.58}, "neighbours": {"Ba1": "10 Sn at 3.58 to 3.85 Å and 4 Cu at 3.62 Å", "Ba2": "10 Sn at 3.61 to 3.84 Å and 4 Pd at 3.65 Å", "Pd": "5 Sn (2 at 2.71, 1 at 2.72 and 2 at 2.79 Å) and 4 Ba at 3.65 Å", "Cu": "5 Sn (1 at 2.65, 2 at 2.71 and 2 at 2.78 Å) and 4 Ba at 3.62 Å", "Sn1 and Sn4": "2 Cu at 2.71 to 2.78 Å, 2 Pd at 2.71 to 2.79 Å, 4 Sn at 3.37 Å and 4 Ba at 3.58 to 3.70 Å", "Sn2": "1 Pd at 2.72 Å, 2 Sn at 2.88 Å and 6 Ba (4 at 3.61 and 2 at 3.85 Å)", "Sn3": "1 Cu at 2.65 Å, 2 Sn at 2.88 Å and 6 Ba (4 at 3.61 and 2 at 3.84 Å)"}, "lowest_mixture_of_other_formulas": [{"formula": "BaPdSn2", "space_group": "Cmcm", "share_of_atoms": 0.5, "formation_energy_eV_per_atom": -0.748, "structure_is_by_analogy": true}, {"formula": "BaSn2", "space_group": "P-3m1", "share_of_atoms": 0.375, "formation_energy_eV_per_atom": -0.696, "structure_is_from": "the Materials Project"}, {"formula": "Cu", "share_of_atoms": 0.125}], "energy_above_that_mixture_meV_per_atom": 10}, "structure": {"cell": {"a": 4.675, "b": 4.843, "c": 19.598}, "sites": [["Ba", "2a", 0, 0, 0], ["Ba", "2b", 0.5, 0, 0.2191], ["Pd", "2a", 0, 0, 0.7916], ["Cu", "2b", 0.5, 0, 0.4319], ["Sn", "2a", 0, 0, 0.3623], ["Sn", "2a", 0, 0, 0.653], ["Sn", "2b", 0.5, 0, 0.567], ["Sn", "2b", 0.5, 0, 0.8618]], "relaxed_in": "r²SCAN", "before_relaxation": {"source": "a calculated one from the Open Quantum Materials Database", "space_group": "Amm2", "cell": {"a": 4.72, "b": 4.874, "c": 19.749}, "sites": [["Ba", "2a", 0, 0, 0], ["Ba", "2b", 0.5, 0, 0.2182], ["Pd", "2a", 0, 0, 0.7905], ["Cu", "2b", 0.5, 0, 0.4322], ["Sn", "2a", 0, 0, 0.3615], ["Sn", "2a", 0, 0, 0.6522], ["Sn", "2b", 0.5, 0, 0.5664], ["Sn", "2b", 0.5, 0, 0.861]]}}, "notes_on_the_results": {"notes": ["No moments survive from a start with parallel spins."]}, "run_times": {"relaxation_and_ground_state": ["The learned potential PET-MAD, first guess at the structure, which DFT may not use (8 atoms): 13 s on 4 vCPUs (AMD EPYC).", "r²SCAN single point, 4 runs (8 atoms): from 14 s (144 k-points, light settings) to 33 s (432 k-points) on 4 vCPUs (AMD EPYC), summing to 87 s.", "r²SCAN relaxation (8 atoms, 160 k-points, 6 steps): 15 s on 16 vCPUs (AMD EPYC).", "r²SCAN single point with band energies (8 atoms, 196 k-points, bands at 187 k-points): 22 s on 16 vCPUs (AMD EPYC).", "r²SCAN single point with density of states (8 atoms, 100 k-points, 800-point k-mesh for the density of states): 16 s on 16 vCPUs (AMD EPYC).", "r²SCAN+SOC single point with density of states (8 atoms, 100 k-points, 800-point k-mesh for the density of states): 40 s on 16 vCPUs (AMD EPYC).", "Together these used 31 vCPU-minutes."]}}